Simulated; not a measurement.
{"formula": "CsEuTe3O8", "space_group": "P-1", "property": "effective masses", "method": {"name": "r²SCAN without spin–orbit coupling or phonons, as the bare bands' conductivity masses, averaged over each edge's carriers at 300 K", "program": "The DFT code and BoltzTraP2 26.3.1"}, "notes": ["A carrier's mass is the harmonic mean over directions.", "The distance to the next band is the least at one k-point, among the states within 0.1 eV of the edge.", "A density-of-states mass is that of one band with both spins which would hold as many carriers.", "Spin–orbit coupling on its heavy atoms can change the masses markedly.", "The moments are held in their order, which a real crystal may have lost at 300 K. Another order, even of nearly the same energy, can halve or double a heavy mass.", "Values are capped at 50 mₑ. A heavier mass is only rough, and the interpolation's noise can make it far too light.", "Coordinates of k are in the reciprocal axes of the conventional cell.", "The remaining notes are on the crystal's structure and ground state.", "r²SCAN puts Eu's filled 4f levels too high, which narrows the gap of a compound of divalent Eu or closes it, and its volume can be 5% too small. It also binds trivalent Eu too weakly, by about 0.6 eV for each Eu atom beyond its usual error, in our test against measurement.", "Beside the open 4f shell of trivalent Ce, Eu or Yb, the gap in r²SCAN usually opens at the 4f levels, and was 4 to 8 times too narrow in our tests on five oxides.", "r²SCAN can choose the wrong magnetic order, or give one to a crystal that really has none."], "caution": "Some of these results are doubtful; see the notes after them.", "values": {"electron_mass_mₑ": "over 50", "electron_masses_by_direction_mₑ": {"at 11° from [01−1]": "over 50", "at 10° from the normal to the bc plane": "over 50", "at 14° from [011]": "over 50"}, "electron_density_of_states_mass_mₑ": 14, "effective_density_of_conduction_states_at_300_K_per_cm3": 1.3e+21, "conduction_bottom_at": "zone-boundary point k = (0, 0, 0.5)", "distance_to_the_next_conduction_band_of_its_spin_eV": 0.46, "distance_to_the_conduction_bottom_of_the_other_spin_eV": 3.51, "hole_mass_mₑ": 6.8, "hole_masses_by_direction_mₑ": {"at 11° from [10−1]": 4.7, "at 15° from the normal to the ac plane": 7.4, "at 20° from a": 11}, "hole_density_of_states_mass_mₑ": 4.1, "effective_density_of_valence_states_at_300_K_per_cm3": 2.1e+20, "valence_top_at": "zone-boundary point k = (0, 0.5, 0)", "distance_to_the_next_valence_band_of_its_spin_eV": 0.04, "distance_to_the_valence_top_of_the_other_spin_eV": 0.17}, "structure": {"cell": {"a": 7.397, "b": 7.431, "c": 10.662, "alpha": 69.71, "beta": 70.32, "gamma": 61.19}, "sites": [["Cs", "2i", 0.1431, 0.1407, 0.5722], ["Eu", "1a", 0, 0, 0], ["Eu", "1h", 0.5, 0.5, 0.5], ["Te", "2i", 0.0836, 0.5449, 0.8233], ["Te", "2i", 0.4259, 0.9622, 0.1813], ["Te", "2i", 0.4443, 0.4301, 0.1789], ["O", "2i", 0.0502, 0.2981, 0.8539], ["O", "2i", 0.1643, 0.6007, 0.6342], ["O", "2i", 0.1921, 0.9608, 0.1506], ["O", "2i", 0.273, 0.2518, 0.2156], ["O", "2i", 0.301, 0.8043, 0.8541], ["O", "2i", 0.3782, 0.3942, 0.8511], ["O", "2i", 0.4012, 0.8406, 0.3665], ["O", "2i", 0.4018, 0.39, 0.3662]], "relaxed_in": "r²SCAN", "starting_structure": "a guess, made by putting other elements into another crystal's structure, and relaxing or resizing it with learned potentials"}, "ground_state": {"method": "r²SCAN", "program": "dft", "energy_above_hull_meV_per_atom": 0, "magnetic_order": "ferromagnetic", "kind_of_order_is_decided_in_this_method": false}, "notes_on_the_results": {"notes": ["The conduction band comes within 0.02 eV of its bottom at the zone-boundary point k = (0, 0.5, 0) too.", "Electrons, whose edge lies at the zone-boundary point k = (0, 0, 0.5): 210 mₑ at 11° from [01−1], 420 at 10° from the normal to the bc plane and 490 at 14° from [011], with a harmonic mean of 320. Their band comes within 0.02 eV of that edge at the zone-boundary point k = (0, 0.5, 0), where the gap counts as direct. Their density-of-states mass, that of one band with both spins which would hold as many carriers as all their valleys do, is 14.1 mₑ. At the edge's own wavevector, the next band of its spin lies 0.48 eV higher. Among the states within 0.1 eV of the edge, that vertical distance falls to about 0.46 eV. The other spin's edge lies about 3.51 eV higher.", "HSE06 puts the conduction bottom at Γ, so the electrons' masses may differ from these.", "HSE06 puts the valence top at Γ, so the holes' masses may differ from these.", "The gap of these bands, 0.25 eV, is well under HSE06's, 2.41, so their edges may be other states than the real ones, or have other shapes.", "The remaining notes are on the crystal's structure and ground state.", "The crystal's relaxation began in space group R-3 with 26 atoms in the primitive cell, and didn't keep that symmetry.", "Its Eu has a moment of about 6 μB, which marks it as trivalent, or nearly so. The real trivalent ion has no moment in its ground state, since its orbital moment, which is left out here, cancels its spin. r²SCAN also puts its one empty majority-spin 4f level at or just above the Fermi level, which closes any real gap or makes it far too narrow.", "The magnetic order is undecided, since the lowest states are too close to rank with confidence."], "on_the_method": {"known_error": "We have no test on magnets or on bands as narrow as its electrons' and holes', whose masses depend strongly on the functional, and whose real carriers often hop as small polarons."}}, "run_times": {"this_property": ["r²SCAN single point with band energies, 4 runs (26 atoms, 100 k-points, spin-polarised): from 2.6 min (bands at 71 k-points) to 4.4 min (bands at 320 k-points) on 16 vCPUs (Intel Xeon), summing to 15 min.", "BoltzTraP2, band interpolation and Boltzmann transport (26 atoms, 13 bands, 326 irreducible k-points): 5 s on 4 vCPUs (AMD EPYC).", "Together these used 4.0 vCPU-hours."]}}